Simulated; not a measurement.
{"formula": "KCoScF6", "space_group": "P312", "property": "refractive index and optical absorption", "method": {"name": "r²SCAN+U by independent particles, moved to HSE06's gap, without excitons, local fields, phonons or spin–orbit coupling", "program": "dft", "known_error": "We have no test on magnets, and in our tests on 54 other crystals with direct gaps over 1.2 eV, it missed the refractive index measured below the gap by 3% on average."}, "notes": ["In a magnet one shift for all transitions is crude, and those within an ion's own shell, which colour many such crystals, are missing.", "The onsets share the error of HSE06's gap. In our tests on 44 magnetic insulators of 3d metals, HSE06 missed the measured gap, mostly an edge of absorption, by 0.7 eV on average, and was usually too wide.", "The remaining notes are on the crystal's structure and ground state.", "In our tests on five chlorides and bromides, the gap in r²SCAN with a U was up to 1.5 eV too narrow. We have tested no fluoride, whose gap may be several eV too narrow.", "r²SCAN+U can choose the wrong magnetic order, or give one to a crystal that really has none."], "caution": "The crystal's structure or ground state is in some doubt; see the notes after the results.", "structure": {"cell": {"a": 5.454, "c": 5.619}, "sites": [["K", "1a", 0, 0, 0], ["Co", "1d", "1/3", "2/3", 0.5], ["Sc", "1f", "2/3", "1/3", 0.5], ["F", "6l", 0.3735, 0.0039, 0.6938]], "relaxed_in": "r²SCAN+U (U = 2.3 eV on Co)", "starting_structure": "a calculated one from the Alexandria database"}, "values": {"refractive_index_at_long_wavelengths": 1.43, "electronic_permittivity": 2.05, "refractive_index_at_589_nm": 1.44, "refractive_index_at_589_nm_by_polarisation": {"across c": 1.45, "along c": 1.42}, "birefringence_at_long_wavelengths": 0.027, "birefringence_at_589_nm": 0.029, "abbe_number": 75, "onset_of_direct_absorption_at_1_per_μm_eV": 6.28, "onset_above_band_gap_eV": 1.06, "onset_of_direct_absorption_at_10_per_μm_eV": 7.99, "direct_absorption_at_589_nm_per_μm": 0, "efficiency_of_an_ideal_solar_cell_0.5_μm_thick_by_direct_absorption_percent": 0.0}, "ground_state": {"method": "r²SCAN+U", "program": "dft", "energy_above_hull_meV_per_atom": 44, "magnetic_order": "ferromagnetic", "kind_of_order_is_decided_in_this_method": false}, "notes_on_the_results": {"notes": ["Every transition is moved up by 1.14 eV, which makes the least direct gap 5.23 eV, as in HSE06. That is also its band gap, to within 0.02 eV.", "The transition across r²SCAN+U's least direct gap, at M, is forbidden or nearly so: its Kane energy 2|p|²/m is under 0.01 eV. No transition at that point up to 3.0 eV higher has a mean Kane energy of 1 eV.", "Direct absorption that is under 1 per μm, but can still matter in a thick piece, begins at the least direct gap of 5.23 eV.", "Some polarisation reaches 1 per μm at 6.28 eV, and at 6.59 eV all of them do, a spread of 0.31 eV. By axis, it is first reached at 6.28 eV across c and 6.59 eV along c. In between, the strongest absorption falls back to 0.38 per μm, at 6.38 eV.", "Up to 12 eV, the mean ε₂, smoothed by 0.1 eV, has peaks of 0.19 at 7.4 eV, 0.33 at 8.0 eV, 2.4 at 9.6 eV and 3.0 at 11.4 eV.", "The remaining notes are on the crystal's structure and ground state.", "The magnetic order is undecided, since the lowest states are too close to rank with confidence."]}, "run_times": {"this_property": ["HSE06 single point with band energies (9 atoms, 4×4×4 k-mesh, bands at 1 k-point, spin-polarised): 29 s on 16 vCPUs (Intel Xeon).", "r²SCAN+U single point with independent-particle optics (9 atoms, 384 k-points, 82 bands, k·p interpolation between the k-points, spin-polarised): 3.0 min on 4 vCPUs (Intel Xeon).", "r²SCAN+U single point with independent-particle optics (9 atoms, 384 k-points, 1 k-point for the optics, 28 empty bands, spin-polarised): 2.5 min on 4 vCPUs (Intel Xeon).", "Together these used 30 vCPU-minutes."]}}